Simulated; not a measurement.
{"formula": "K2CuFe(CN)6", "space_group": "C2/m", "property": "relaxed structure and formation energy", "method": {"name": "r²SCAN", "program": "dft", "known_error": "On compounds other than oxides and halides in our tests, it missed measured formation enthalpies by 0.06 eV per atom and volumes by 1.6% on average. Its competing phases and elements may have used one too. Put on one zero, their energies agreed within 0.13 meV per atom in nine of ten, but about one magnetic run in fifty ended in another state."}, "notes": ["A learned potential took the relaxation's first steps, and DFT finished it. No distortion of lower symmetry was looked for, except any that an order of spins or orbitals brings, so the crystal may be unstable against one.", "The hull is built from a list of measured and predicted phases of these elements, in the same method. Most of those were relaxed by a learned potential and then loosely by DFT, which in a few left the potential's cell as it was.", "In our tests the cohesive energies of 22 transition metals missed by 0.4 eV per atom on average, and a compound carries its elements' errors in proportion.", "A label such as C1 counts that element's sites, in the structure's order.", "r²SCAN can choose the wrong magnetic order, or give one to a crystal that really has none."], "caution": "Some of these results are doubtful; see the notes after them.", "structure": {"cell": {"a": 12.306, "b": 6.906, "c": 6.903, "beta": 121.57}, "sites": [["K", "4i", 0.2526, 0, 0.7827], ["Cu", "2a", 0, 0, 0], ["Fe", "2d", 0, 0.5, 0.5], ["C", "4i", 0.3248, 0, 0.4026], ["C", "8j", 0.0308, 0.3123, 0.7181], ["N", "4i", 0.2168, 0, 0.3436], ["N", "8j", 0.053, 0.2014, 0.8623]], "relaxed_in": "r²SCAN", "before_relaxation": {"source": "a calculated one from the Materials Project", "space_group": "P-1", "cell": {"a": 6.963, "b": 7.027, "c": 7.305, "alpha": 118.29, "beta": 117.09, "gamma": 90.83}, "sites": [["K", "2i", 0.2288, 0.7223, 0.4689], ["Cu", "1a", 0, 0, 0], ["Fe", "1e", 0.5, 0.5, 0], ["C", "2i", 0.2822, 0.2735, 0.9285], ["C", "2i", 0.3111, 0.6868, 0.0057], ["C", "2i", 0.3732, 0.3786, 0.6625], ["N", "2i", 0.1444, 0.1289, 0.8801], ["N", "2i", 0.192, 0.804, 0.0075], ["N", "2i", 0.2969, 0.3078, 0.4534]]}}, "values": {"formation_energy_eV_per_atom": -0.051, "energy_above_hull_meV_per_atom": 158, "cohesive_energy_eV_per_atom": 5.34, "band_gap_eV": 1.13, "gap_is_direct": false, "least_direct_gap_eV": 1.17, "density_g_per_cm3": 2.35, "volume_Å3_per_atom": 15.62, "magnetic_order": "ferromagnetic", "kind_of_order_is_decided_in_this_method": false, "net_moment_μB_per_formula_unit": 1.0, "dimensions_of_bonding": 3, "is_polar": false, "nearest_neighbours_Å": {"C–N": 1.17, "Fe–C": 1.87, "Cu–N": 1.98, "K–N": 2.82}, "neighbours": {"K": "5 N (1 at 2.82, 2 at 3.11 and 2 at 3.14 Å) and 5 C (1 at 3.18 and 4 at 3.32 Å) [2 more N at 3.63 Å]", "Cu": "6 N (4 at 1.98 and 2 at 2.47 Å) [CuN₆ octahedron, uneven bonds]", "Fe": "6 C (4 at 1.87 and 2 at 1.89 Å) [FeC₆ octahedron]", "C1": "1 N at 1.17 Å, 1 Fe at 1.89 Å (N–C–Fe 180°) and 1 K at 3.18 Å", "C2": "1 N at 1.17 Å, 1 Fe at 1.87 Å (N–C–Fe 177°) and 2 K at 3.32 Å", "N1": "1 C at 1.17 Å, 1 Cu at 2.47 Å (C–N–Cu 142°) and 1 K at 2.82 Å", "N2": "1 C at 1.17 Å, 1 Cu at 1.98 Å (C–N–Cu 152°) and 2 K at 3.11 and 3.14 Å"}, "lowest_mixture_of_other_formulas": [{"formula": "KC2N3", "space_group": "P2_1/c", "share_of_atoms": 0.562, "formation_energy_eV_per_atom": -0.256, "structure_is_from": "the Materials Project"}, {"formula": "C", "share_of_atoms": 0.172}, {"formula": "FeN", "space_group": "F-43m", "share_of_atoms": 0.125, "formation_energy_eV_per_atom": -0.15, "structure_is_from": "the Materials Project"}, {"formula": "K2CN2", "space_group": "C2/m", "share_of_atoms": 0.078, "formation_energy_eV_per_atom": -0.598, "structure_is_from": "the Materials Project"}, {"formula": "Cu", "share_of_atoms": 0.062}], "energy_above_that_mixture_meV_per_atom": 158}, "measured": ["Measured on K2FeCuC6N6 (P-1): volume 15.84 Å³/atom (diffraction)."], "notes_on_the_results": {"notes": ["Another state ties with parallel spins, which are shown by convention.", "The crystal's relaxation moved far from the starting structure.", "The crystal's relaxation began in space group P-1 with 16 atoms in the primitive cell, and ended within 0.03 Å of the higher symmetry of space group C2/m.", "The formation energy is relative to bcc K, fcc Cu, ferromagnetic bcc Fe, graphite and N₂ molecules.", "Another structure of this formula, one from the Materials Project in space group P-1, lies 2 meV per atom above the crystal, which counts as a tie, and has nearly the same volume.", "The magnetic order is undecided, since the lowest states are too close to rank with confidence.", "The gap depends on the order: in r²SCAN and on the same k-points, another state, with opposed spins and no net moment, has a gap that is 0.07 eV wider.", "The band gap runs from the top of the valence bands at the zone-boundary point k = (1, 0, 0) in the majority spin to the bottom of the conduction bands at the zone-boundary point k = (1, 0, −0.5) in the other. The least direct gap within one spin lies at Γ. Here k is in the reciprocal axes of the conventional cell.", "Without a U, the gap in r²SCAN of a compound with moments on an open d shell can be several times too narrow."]}, "run_times": {"relaxation_and_ground_state": ["r²SCAN single point, 12 runs (spin-polarised): from 9 s (16 atoms, 48 k-points) to 29 s (32 atoms, 90 k-points) on 16 vCPUs (AMD EPYC), summing to 3.1 min.", "r²SCAN single point (16 atoms, 48 k-points, light settings): 15 s on 4 vCPUs (AMD EPYC).", "r²SCAN relaxation, 4 runs (spin-polarised): from 27 s (16 atoms, 180 k-points, 2 steps) to 44 s (32 atoms, 24 k-points, 9 steps) on 16 vCPUs (AMD EPYC), summing to 2.3 min.", "r²SCAN single point with band energies, 2 runs (16 atoms, 180 k-points, spin-polarised): 24 s (bands at 21 k-points) and 31 s (bands at 114 k-points) on 16 vCPUs (AMD EPYC).", "Together these used 1.7 vCPU-hours."]}}